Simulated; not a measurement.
{"formula": "AgGe2As3", "space_group": "Cc", "property": "Seebeck coefficient against doping and temperature", "of": {"carriers": "holes"}, "method": {"name": "Boltzmann equation at a constant relaxation time, on HSE06's bands with spin–orbit coupling, as our own script fitted them to its levels and r²SCAN's", "program": "The DFT code and BoltzTraP2 26.3.1", "known_error": "In our tests on five undoped semimetals at 300 K, it had the wrong sign in two, and missed the measured coefficients by 8 to 79 μV/K, while it gave another, Fe₂VAl, a false gap of about 1 eV. In later tests with the DFT code on ScAs and WSi₂, whose bands overlap by over 1 eV, it had the right signs, and missed their small coefficients by up to 7 μV/K. Our only test on a doped crystal whose bands overlap by over 0.1 eV in r²SCAN was Cu₃SbSe₄, which is really a semiconductor, and there it missed measured coefficients by up to 370 μV/K."}, "notes": ["BoltzTraP2 interpolated the bands from 693 k-points that symmetry leaves distinct, and misses further points near the edges by about 2 meV.", "Each mass is that of one parabolic band with as many holes and the same conductivity or Seebeck coefficient. Those are of the holes alone, and count the undoped crystal's own among them.", "The values without an axis are for grains of all orientations side by side. In so low a symmetry the axes are the conductivity's principal ones, which are found anew at each doping and temperature.", "While one sign of carrier conducts, the coefficient depends on how the relaxation time changes with energy, and not on its length. The second set of values has scattering in proportion to the density of states, which in doped crystals missed measurements by more, nearly always falling short, and sometimes had the wrong sign. Among undoped semimetals it had the measured sign in CoSi, NbP, NbAs, TaAs and ScAs, but on r²SCAN's bands not in Fe₂VAl.", "Doping only moves the Fermi level in the static crystal's bands, which is crude at 10²¹ per cm³. Phonon drag and polarons are left out, and whether the crystal can be so doped or so heated isn't calculated."], "caution": "Some of these results are doubtful; see the notes after them.", "values": {"net_doping_per_cm3": [1e+18, 1e+19, 1e+20, 1e+21], "seebeck_coefficient_microvolt_per_K": {"300 K": [36, 52, 66, 15], "600 K": [22, 37, 94, 34], "900 K": [-3, 8, 77, 54]}, "seebeck_coefficient_with_scattering_by_density_of_states_microvolt_per_K": {"300 K": [-22, -9, 21, -22], "600 K": [-28, -24, 8, -24], "900 K": [-33, -32, -15, -23]}, "seebeck_coefficient_by_axis_microvolt_per_K": {"best conducting": {"300 K": [68, 83, 72, 13], "600 K": [61, 77, 108, 30], "900 K": [30, 42, 103, 48]}, "second": {"300 K": [-17, 31, 57, 20], "600 K": [-46, -36, 71, 42], "900 K": [-59, -54, 49, 64]}, "third": {"300 K": [15, -6, 48, 19], "600 K": [-3, 11, 59, 40], "900 K": [-23, -15, 17, 66]}}, "conductivity_over_relaxation_time_1e18_per_ohm_m_s": {"300 K": [5.4, 5.8, 14, 49], "600 K": [8.3, 8.5, 14, 48], "900 K": [12, 12, 15, 46]}, "conductivity_over_relaxation_time_by_axis_1e18_per_ohm_m_s": {"best conducting": {"300 K": [8.5, 9.7, 29, 99], "600 K": [14, 14, 27, 97], "900 K": [20, 21, 28, 92]}, "second": {"300 K": [3.8, 3.9, 8.2, 28], "600 K": [5.8, 5.7, 7.8, 27], "900 K": [8.8, 8.6, 8.4, 25]}, "third": {"300 K": [3.8, 3.7, 5.3, 21], "600 K": [5.6, 5.6, 6.2, 22], "900 K": [7.8, 7.7, 8.1, 22]}}, "undoped_seebeck_coefficient_microvolt_per_K": {"300 K": 33, "600 K": 20, "900 K": -4}, "undoped_seebeck_coefficient_with_scattering_by_density_of_states_microvolt_per_K": {"300 K": -23, "600 K": -28, "900 K": -33}, "undoped_seebeck_coefficient_by_axis_microvolt_per_K": {"best conducting": {"300 K": 66, "600 K": 59, "900 K": 28}, "second": {"300 K": -18, "600 K": -46, "900 K": -60}, "third": {"300 K": 13, "600 K": -4, "900 K": -24}}, "undoped_conductivity_over_relaxation_time_1e18_per_ohm_m_s": {"300 K": 5.3, "600 K": 8.3, "900 K": 12}, "undoped_conductivity_over_relaxation_time_by_axis_1e18_per_ohm_m_s": {"best conducting": {"300 K": 8.4, "600 K": 13, "900 K": 20}, "second": {"300 K": 3.8, "600 K": 5.8, "900 K": 8.9}, "third": {"300 K": 3.8, "600 K": 5.6, "900 K": 7.8}}, "undoped_carriers_of_each_sign_per_cm3": {"300 K": 1.6e+19, "600 K": 2.9e+19, "900 K": 5.2e+19}, "fermi_level_below_the_valence_band_top_eV": {"300 K": [0.04, 0.05, 0.14, 0.43], "600 K": [0.02, 0.04, 0.12, 0.41], "900 K": [0.01, 0.02, 0.09, 0.39]}, "conductivity_mass_in_electron_masses": {"300 K": [0.16, 0.17, 0.2, 0.57], "600 K": [0.2, 0.21, 0.24, 0.58], "900 K": [0.27, 0.27, 0.3, 0.61]}, "seebeck_mass_in_electron_masses": {"300 K": [0.46, 0.48, 0.53, 0.5], "600 K": [0.52, 0.52, 0.54, 0.57], "900 K": [0.55, 0.55, 0.57, 0.62]}, "highest_power_factor_over_relaxation_time_1e10_W_per_m_K2_s": {"300 K": 6.1, "600 K": 14, "900 K": 19}, "doping_at_that_power_factor_per_cm3": {"300 K": 1e+20, "600 K": 2e+20, "900 K": 3e+20}, "seebeck_coefficient_at_that_power_factor_microvolt_per_K": {"300 K": 66, "600 K": 86, "900 K": 86}, "overlap_of_these_bands_eV": 0.12}, "structure": {"cell": {"a": 7.02, "b": 12.305, "c": 6.979, "beta": 107.91}, "sites": [["Ag", "4a", 0, 0.0816, 0], ["Ge", "4a", 0.0047, 0.2552, 0.5014], ["Ge", "4a", 0.4807, 0.0839, 0.4984], ["As", "4a", 0.1179, 0.422, 0.3728], ["As", "4a", 0.1223, 0.0931, 0.3806], ["As", "4a", 0.1274, 0.2554, 0.8802]], "relaxed_in": "r²SCAN", "starting_structure": "a calculated one from the Alexandria database"}, "ground_state": {"method": "r²SCAN", "program": "dft", "energy_above_hull_meV_per_atom": 73, "magnetic_order": "none"}, "notes_on_the_results": {"notes": ["The bands are r²SCAN's, corrected by a fit to HSE06's own levels at 62 k-points. Near the edges the fit misses a point that is left out of it by about 23 meV, on average.", "The bands have an overlap of 0.12 eV, against an overlap of 0.35 eV in r²SCAN with spin–orbit coupling. A narrow gap or an overlap can change much with the method, and these results with it. HSE06 was made self-consistent on a thin k-mesh, which can widen a narrow gap by about 0.05 eV.", "Within 0.3 eV of their top, the valence bands have maxima at a point near k = (0.05, 0.15, 0) (2 valleys, in one spin–orbit branch) and at a point near k = (0.1, 0, 0) (2 valleys, in one spin–orbit branch, 0.03 eV lower). Here k is in the reciprocal axes of the conventional cell. Valleys with a barrier of under 15 meV between them count as one. Where the coupling parts the spins, a valley that is named for a point may lie beside it.", "If the real crystal has a gap, even HSE06 may leave it too narrow or closed, since the structure was relaxed without one, which can move the bonds that set it.", "The undoped crystal's own electrons and holes change the coefficient by 10 μV/K or more up to 10¹⁹ per cm³ at 300 K, up to 10²⁰ at 600 K and up to 10²⁰ at 900 K, and the second set's often at heavier doping and lower temperature too. Those values, of which some even have their sign reversed, hang on the overlap, and on giving electrons and holes the same relaxation time.", "The undoped values hang on the overlap, and the coefficient above all on the assumption that electrons and holes have the same relaxation time. At 300 and 600 K the two sets disagree even in its sign, so the bands alone don't settle it.", "The highest power factor is sought among the dopings of 10¹⁷ to 10²¹ per cm³ that give the coefficient the carriers' own sign, and leave the Fermi level within 0.5 eV of the overlap. At 300, 600 and 900 K its coefficient is under 100 μV/K in size, so the carriers' own conduction of heat would leave a poor thermoelectric."]}, "run_times": {"this_property": ["r²SCAN+SOC single point with band energies, 18 runs (12 atoms, 192 k-points): from 49 s (bands at 4 k-points) to 2.0 min (bands at 81 k-points) on 16 vCPUs (AMD EPYC), summing to 28 min.", "Gaussian-process model of a hybrid's correction to the bands, 5 runs: 2 to 3 s each on 4 vCPUs (AMD EPYC), summing to 13 s.", "HSE06+SOC single point with band energies, 8 runs (12 atoms, 18 k-points, light settings): from 1.7 min (bands at 6 k-points) to 3.3 min (bands at 9 k-points) on 32 vCPUs, summing to 17 min.", "BoltzTraP2, band interpolation and Boltzmann transport (12 atoms, 12 bands, 693 irreducible k-points): 27 s on 4 vCPUs (AMD EPYC).", "BoltzTraP2, band interpolation and search for valleys (12 atoms, 12 bands, 693 irreducible k-points): 20 s on 4 vCPUs (AMD EPYC).", "Together these used 17 vCPU-hours."]}}